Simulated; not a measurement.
{"formula": "Cu2NiAl", "space_group": "P4/mmm", "property": "plasma frequency and Fermi velocity", "method": {"name": "r²SCAN", "program": "The DFT code and BoltzTraP2 26.3.1", "known_error": "In our tests on 28 metals, its plasma frequencies missed the measured ones by 13% in the median and were mostly too high, most of all in the magnets Fe and FeSn, at 1.7 and 2.6 times the measured."}, "notes": ["BoltzTraP2 interpolated the bands from 364 irreducible k-points. The sums over the Fermi surface are at 300 K, without spin–orbit coupling. The plasma frequency is Drude's, unscreened. All electrons are taken to have one mean free path λ, which isn't calculated. Correlations that make electrons heavier are left out."], "structure": {"cell": {"a": 3.531, "c": 3.728}, "sites": [["Cu", "2e", 0, 0.5, 0.5], ["Ni", "1a", 0, 0, 0], ["Al", "1c", 0.5, 0.5, 0]], "relaxed_in": "r²SCAN", "starting_structure": "a calculated one from the Alexandria database"}, "values": {"plasma_frequency_eV": 6.51, "rms_fermi_velocity_1e5_m_per_s": 6.13, "resistivity_times_mean_free_path_1e-16_ohm_m2": 7.88, "lowest_plasma_frequency_eV": 5.44, "highest_plasma_frequency_eV": 6.98, "resistivity_times_mean_free_path_along_best_axis_1e-16_ohm_m2": 7.52, "resistivity_times_mean_free_path_along_worst_axis_1e-16_ohm_m2": 8.73}, "ground_state": {"method": "r²SCAN", "program": "dft", "energy_above_hull_meV_per_atom": 52, "magnetic_order": "none"}, "notes_on_the_results": {"notes": ["The plasma frequency is 6.98 eV in the ab plane and 5.44 along c, with a root mean square of 6.51. On their own k-mesh, these sums have 0.50 states per eV and atom at the Fermi level.", "The resistivity times λ is 7.52 × 10⁻¹⁶ Ω m² in the ab plane and 8.73 along c, with a harmonic mean of 7.88."]}, "run_times": {"this_property": ["r²SCAN single point with band energies, 3 runs (4 atoms, 896 k-points): from 8 s (bands at 164 k-points) to 10 s (bands at 320 k-points) on 4 vCPUs (AMD EPYC), summing to 27 s.", "BoltzTraP2, band interpolation and Boltzmann transport, 2 runs (4 atoms, 3 bands): 9 s (364 irreducible k-points) and 10 s (164 irreducible k-points) on 4 vCPUs (AMD EPYC).", "Together these used 3.1 vCPU-minutes."]}}